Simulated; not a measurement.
{"formula": "BiMnO3", "space_group": "C2/c", "property": "relaxed structure and ground state", "method": {"name": "RPBE", "program": "dft", "in_general": "The crystal is relaxed with density functional theory in a plane-wave PAW code, using RPBE, a GGA functional, with spin. DFT starts from a learned potential's guess (PET-MAD or PET-OMat) where that lies near the starting structure, and from the starting structure too where the guess goes far. A few collinear magnetic orders are tried wherever a moment survives, and the relaxation keeps the starting symmetry unless such an order lowers it. All this is at 0 K, for perfectly ordered crystals, without zero-point energy, spin–orbit coupling, a Hubbard U or long-range dispersion forces.", "caveats": ["The ground state's runs didn't search the filling of the open d or f shell, so a state of lower energy, perhaps with a gap, may have been missed."]}, "structure": {"cell": {"a": 9.742, "b": 5.72, "c": 9.925, "beta": 109.6}, "sites": [["Bi", "8f", 0.1368, 0.1981, 0.6324], ["Mn", "4c", 0.25, 0.25, 0], ["Mn", "4e", 0, 0.2371, 0.25], ["O", "8f", 0.0917, 0.1907, 0.0857], ["O", "8f", 0.1499, 0.4619, 0.3643], ["O", "8f", 0.1465, 0.0308, 0.8426]], "relaxed_in": "RPBE", "starting_structure": "a calculated one from the Materials Project", "before_relaxation": {"space_group": "C2/c", "cell": {"a": 9.709, "b": 5.7, "c": 10, "beta": 110.85}, "sites": [["Bi", "8f", 0.137, 0.2177, 0.6236], ["Mn", "4c", 0.25, 0.25, 0], ["Mn", "4e", 0, 0.213, 0.25], ["O", "8f", 0.096, 0.1747, 0.079], ["O", "8f", 0.1464, 0.4334, 0.3716], ["O", "8f", 0.1494, 0.0433, 0.8344]]}}, "values": {"volume_Å3_per_atom": 13.03, "density_g_per_cm3": 7.95, "formation_energy_eV_per_atom": -1.27, "band_gap_eV": 0.0, "magnetic_order": "ferromagnetic", "net_spin_moment_μB_per_formula_unit": 4.0, "largest_atomic_spin_moment_μB": 3.37}, "notes_on_the_results": {"notes": ["Relaxed BiMnO₃: space group C2/c, 20 atoms in the primitive cell, 13.03 Å³ per atom, 7.95 g/cm³", "Neighbours: Bi has 10 O at 2.26 to 3.20 Å [1 more O at 3.41 Å]. Mn1 has 6 O (2 at 1.99, 2 at 2.02 and 2 at 2.14 Å) [MnO₆ octahedron, angles 82 to 98°]. Mn2 has 6 O (2 at 1.99, 2 at 2.09 and 2 at 2.12 Å) [MnO₆ octahedron, angles 81 to 100°]. O1 has 2 Mn at 2.02 and 2.12 Å and 2 Bi at 2.28 and 2.53 Å. O2 has 2 Mn at 1.99 and 2.14 Å and 2 Bi at 2.26 and 2.98 Å. O3 has 2 Mn at 1.99 and 2.09 Å and 3 Bi (1 at 2.27, 1 at 2.79 and 1 at 3.01 Å). The shortest Bi–Mn distance is 3.22 Å, Bi–Bi 3.80 Å and Mn–Mn 3.97 Å.", "Formation energy: −1.270 eV per atom, from rhombohedral Bi (space group R-3m), α-Mn (space group I-43m, taken as ferrimagnetic, unlike the real metal) and O₂ molecules.", "Magnetism: ferromagnetic, with a net moment of 4.00 μB per formula unit (μ₀M = 0.716 T). The pairs that O bridges at over 140° are Mn–O–Mn at 3.97 to 4.08 Å (151 to 161°). The moments within atomic spheres, whose radii are about 0.4 of each atom's shortest bond and so grow with it, are Mn1 3.31, Mn2 3.37, O2 0.04 μB.", "This is the lowest state found from 16 collinear starts. On the structure relaxed from parallel spins, rougher runs with fewer k-points give the states these energies in meV per Mn, by the share of pairs that are opposed: parallel, 0; none of Mn1–Mn2 at 3.97 Å, half at 4.02 Å, none at 4.08 Å and half of Mn1–Mn1 at 5.65 Å, +21; none of Mn1–Mn2 at 3.97 Å, all at 4.02 Å, none at 4.08 Å and all of Mn1–Mn1 at 5.65 Å, +63; all of Mn1–Mn2 at 3.97 Å, all at 4.02 Å, all at 4.08 Å and none of Mn1–Mn1 at 5.65 Å, +232. With each relaxed and with the full k-points, the best other state of short period lies 21 meV per Mn higher. An order that turns over less often, as with two layers up and two down, or unevenly, as with one spin in four, lies closer to parallel spins, at +14.9 meV per Mn with the full k-points, but isn't counted as the best other state. That state (none of Mn1–Mn2 at 3.97 Å, all at 4.02 Å, none at 4.08 Å and all of Mn1–Mn1 at 5.65 Å) was relaxed from the starting structure, and keeps the unequal bonds that the first relaxation evened out. A crystal that is written with even bonds isn't searched for it. The list leaves out further states, from +66 up.", "Band gap (RPBE): none, as the valence and conduction bands overlap, by at least 0.32 eV. The density of states at the Fermi level, averaged over about 0.1 eV, is 0.13 per eV per atom. Its spin polarisation is 100%, in favour of the majority spin. It is a half-metal: the minority spin has a gap of 2.58 eV, with the Fermi level 1.79 eV above the gap's lower edge."]}, "run_times": {"this_calculation": ["RPBE single point, 7 runs (20 atoms, spin-polarised): from 16 s (72 k-points, light settings) to 31 s (75 k-points, light settings) on 4 vCPUs (Intel Xeon), summing to 2.5 min.", "RPBE single point, 21 runs (spin-polarised): from 7 s (40 atoms, 36 k-points, light settings) to 1.7 min (80 atoms, 96 k-points) on 16 vCPUs, summing to 8.1 min.", "RPBE relaxation, 5 runs (spin-polarised): from 51 s (40 atoms, 80 k-points, 9 steps) to 2.4 min (80 atoms, 40 k-points, 9 steps) on 16 vCPUs (Intel Xeon), summing to 7.2 min.", "RPBE single point with band energies, 4 runs (20 atoms, 384 k-points, spin-polarised): from 13 s (bands at 23 k-points) to 44 s (bands at 233 k-points) on 16 vCPUs, summing to 1.8 min.", "Together these used 4.7 vCPU-hours."]}}